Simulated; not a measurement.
{"formula": "Ba2Cd(HPO4)2(H2PO4)2", "space_group": "P2_1/c", "property": "surface energy and band edges", "of": {"face": "(1 0 0)", "termination": "HO (out of HO2), with H at 0.33 Å, half a plane of O at 0.58 Å, half a plane of O at 0.81 Å, P at 1.15 Å, O (out of HO2) at 1.35 Å and H at 1.78 Å beneath it as cut"}, "method": {"name": "r²SCAN on a slab, with HSE06 for the band edges that are marked so", "program": "dft", "known_error": "In our tests on ten faces, ionisation energies were on average 0.4 eV off in HSE06 and 0.8 in r²SCAN, and up to 1.1 and 1.7 too low (MgO), and seven faces' affinities 0.3 and 0.4 eV off on average, and up to 0.9 and 1.2; the surface energy is untested."}, "notes": ["The band edges are the crystal's own, and leave out the face's states in the gap.", "The cut isn't flat, but goes round some atoms.", "The cut breaks 9.6 Ba–O (2.85 to 3.08 Å) and 3.2 Cd–O (2.34 Å) bonds per nm², besides 3.2 H···O (1.58 Å) hydrogen bonds, for the two new faces together.", "The slab is bare and stoichiometric. A learned potential (PET-OMat) chose its cut and starting positions, from which r²SCAN relaxed it, with its middle held. A reconstruction may have been missed.", "The remaining notes are on the crystal's structure and ground state.", "The gap in r²SCAN is typically 20 to 30% too narrow, by our tests."], "values": {"surface_energy_J_per_m2": 0.51, "ionisation_energy_eV": 7.81, "electron_affinity_eV": 2.39, "ionisation_energy_hse06_eV": 8.65, "electron_affinity_hse06_eV": 2.06, "gap_at_face_eV": 4.26, "filled_surface_states_above_valence_top_eV": 0.87, "empty_surface_states_below_conduction_bottom_eV": 0.29, "tensile_surface_stress_averaged_over_directions_N_per_m": 0.7, "outer_atoms_move_out_from_slab_middle_A": {"H": 0.29, "O": -0.13}}, "structure": {"cell": {"a": 5.448, "b": 10.17, "c": 12.327, "beta": 100.22}, "sites": [["Ba", "4e", 0.1375, 0.154, 0.3227], ["Cd", "2a", 0, 0, 0], ["H", "4e", 0.2965, 0.5355, 0.066], ["H", "4e", 0.3807, 0.6748, 0.7563], ["H", "4e", 0.4321, 0.1814, 0.0608], ["P", "4e", 0.2372, 0.6971, 0.9472], ["P", "4e", 0.4148, 0.0093, 0.8013], ["O", "4e", 0.0737, 0.7247, 0.5106], ["O", "4e", 0.1614, 0.6967, 0.8233], ["O", "4e", 0.1758, 0.011, 0.8483], ["O", "4e", 0.2405, 0.5482, 0.9835], ["O", "4e", 0.3617, 0.0563, 0.1245], ["O", "4e", 0.3764, 0.5583, 0.1887], ["O", "4e", 0.4784, 0.1596, 0.785], ["O", "4e", 0.4798, 0.239, 0.5196]], "relaxed_in": "r²SCAN", "starting_structure": "a measured one from the Crystallography Open Database", "slab": {"atoms": 174, "thickness_A": 16.1, "surface_cell": {"a": 10.17, "b": 12.33, "gamma": 90.0}}}, "ground_state": {"method": "r²SCAN", "program": "dft", "energy_above_hull_meV_per_atom": 0, "magnetic_order": "none"}, "run_times": {"this_property": ["The learned potential PET-OMat, first guess at the structure, which DFT may not use (58 atoms): 20 s on 4 vCPUs (AMD EPYC).", "The learned potential PET-OMat, screening and relaxations of candidate slabs, 4 runs: from 7.0 min (at most 128 atoms, 1 face) to 24 min (at most 200 atoms, 8 faces) on 16 vCPUs (AMD EPYC), summing to 56 min.", "r²SCAN relaxation in a fixed cell, 8 runs (cell with vacuum): from 48 s (58 atoms, 6 k-points, 12 steps) to 2.6 min (174 atoms, 4 k-points, 8 steps) on 16 vCPUs, summing to 13 min.", "r²SCAN single point, 16 runs: from 11 s (58 atoms, 16 k-points) to 89 s (174 atoms, 8 k-points, cell with vacuum) on 16 vCPUs, summing to 11 min.", "r²SCAN single point with band energies, 5 runs: from 10 s (58 atoms, 12 k-points, bands at 1 k-point) to 3.9 min (174 atoms, 8 k-points, bands at 22 k-points, cell with vacuum) on 16 vCPUs (AMD EPYC), summing to 13 min.", "r²SCAN single point with band energies (58 atoms, 8 k-points, bands at 1 k-point): 17 s on 4 vCPUs (Intel Xeon).", "HSE06 single point (58 atoms, 8 k-points): 35 s on 32 vCPUs (Intel Xeon).", "HSE06 single point, 4 runs (cell with vacuum): from 1.8 min (58 atoms, 6 k-points) to 2.5 min (116 atoms, 3 k-points) on 16 vCPUs (AMD EPYC), summing to 8.4 min.", "Together these used 27 vCPU-hours.", "These runs were for 4 cuts of its faces together."]}}